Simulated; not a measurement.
{"series": "Capture at the levels of C_Al in α-Al₂O₃", "what_changes": "the charge", "about": "These values are gathered from the members' own records, and the series may have further members that aren't given here. A pair of members is compared in the methods that have both. The methods disagree on it if two put it in opposite orders, each by more than any stated margin, and it's otherwise too close to tell if one is within that margin. Signs are counted likewise. A percentage is null where the mean size is within the margin. Agreement between methods doesn't show that they're right.", "quantities": [{"quantity": "the level above the valence band, in eV", "methods_and_checks": ["DFT, in supercells of 120 to 224 sites, with the screened hybrid HSE06, r²SCAN with 1/ε∞ of exact exchange (DD-r²SCAN), the middle-range hybrid HISS and plain r²SCAN. Each has its own band edges and its own curves, along the line between the two charges' minima. A small v is a vacancy. HSE06's levels passed their lab check, missing 55 measured ones, mostly in Si, Ge and GaN, by 0.13 eV on average (10% of the gap), while HISS's and r²SCAN's failed it. HSE06's differences within a host missed by 0.14 eV, nearly their own mean size, its only three in oxides were about 0.4 eV too shallow, and no gate oxide or silicon nitride was checked."], "members": [{"member": "(+3/+2)", "note": "Its own record has further notes. It's outside the gap in r²SCAN.", "HSE06": 0.27, "DD-r²SCAN": 1.31, "HISS": 0.76, "r²SCAN": -0.32}, {"member": "(+2/+1)", "HSE06": 0.62, "DD-r²SCAN": 1.69, "HISS": 1.14, "r²SCAN": 0.02}, {"member": "(+1/0)", "HSE06": 4.75, "DD-r²SCAN": 5.69, "HISS": 5.34, "r²SCAN": 3.79}, {"member": "(0/-1)", "note": "Its own record has further notes. In C_Al(0), C has left its site. In C_Al(-1), C has left its site.", "HSE06": 5.01, "DD-r²SCAN": 6.25, "HISS": 5.78, "r²SCAN": 4.24}, {"member": "(-2/-3)", "note": "-2 is never the stable charge. Its own record has further notes.", "HSE06": 5.94, "DD-r²SCAN": 6.91, "HISS": 6.58, "r²SCAN": 5.13}], "agreement": {"margin": 0.03, "all methods": {"on_each_pair's_order": {"agree": 10, "disagree": 0}}, "DD-r²SCAN against HSE06": {"on_each_member's_sign": {"agree": 5, "disagree": 0}, "on_each_pair's_order": {"agree": 10, "disagree": 0}, "mean_difference": 1.05, "mean_absolute_difference_as_percent_of_the_mean_size": 31.7, "mean_absolute_difference_in_changes_between_members_as_percent_of_their_mean_size": 4.5}, "HISS against HSE06": {"on_each_member's_sign": {"agree": 5, "disagree": 0}, "on_each_pair's_order": {"agree": 10, "disagree": 0}, "mean_difference": 0.602, "mean_absolute_difference_as_percent_of_the_mean_size": 18.1, "mean_absolute_difference_in_changes_between_members_as_percent_of_their_mean_size": 4.3}, "r²SCAN against HSE06": {"on_each_pair's_order": {"agree": 10, "disagree": 0}, "mean_difference": -0.746, "mean_absolute_difference_as_percent_of_the_mean_size": 22.5, "mean_absolute_difference_in_changes_between_members_as_percent_of_their_mean_size": 6.0}}}, {"quantity": "the mean of the two charges' relaxation energies, in eV", "methods_and_checks": ["DFT, in supercells of 120 to 224 sites, with the screened hybrid HSE06, r²SCAN with 1/ε∞ of exact exchange (DD-r²SCAN), the middle-range hybrid HISS and plain r²SCAN. Each has its own band edges and its own curves, along the line between the two charges' minima. A small v is a vacancy. These missed their lab check: 20 in HSE06, mostly in GaN, were too large by 0.17 eV on average (53% of their mean), as an offset and not a factor, though changes within a host were good to 28%."], "members": [{"member": "(+3/+2)", "note": "Its own record has further notes. HSE06's and r²SCAN's rest on an extended curve.", "HSE06": 1.23, "DD-r²SCAN": 1.58, "HISS": 1.57, "r²SCAN": 0.73}, {"member": "(+2/+1)", "note": "HSE06's and r²SCAN's rest on an extended curve.", "HSE06": 1.36, "DD-r²SCAN": 1.63, "HISS": 1.62, "r²SCAN": 0.91}, {"member": "(+1/0)", "HSE06": 1.99, "DD-r²SCAN": 2.17, "HISS": 2.12, "r²SCAN": 1.95}, {"member": "(0/-1)", "note": "Its own record has further notes. In C_Al(0), C has left its site. In C_Al(-1), C has left its site.", "HSE06": 2.68, "DD-r²SCAN": 2.89, "HISS": 2.87, "r²SCAN": 2.66}, {"member": "(-2/-3)", "note": "-2 is never the stable charge. Its own record has further notes.", "HSE06": 1.71, "DD-r²SCAN": 1.83, "HISS": 1.85, "r²SCAN": 1.6}], "agreement": {"margin": 0.03, "all methods": {"on_each_member's_sign": {"agree": 5, "disagree": 0}, "on_each_pair's_order": {"agree": 10, "disagree": 0}}, "DD-r²SCAN against HSE06": {"on_each_member's_sign": {"agree": 5, "disagree": 0}, "on_each_pair's_order": {"agree": 10, "disagree": 0}, "mean_difference": 0.226, "mean_absolute_difference_as_percent_of_the_mean_size": 12.6, "mean_absolute_difference_in_changes_between_members_as_percent_of_their_mean_size": 15.6}, "HISS against HSE06": {"on_each_member's_sign": {"agree": 5, "disagree": 0}, "on_each_pair's_order": {"agree": 10, "disagree": 0}, "mean_difference": 0.212, "mean_absolute_difference_as_percent_of_the_mean_size": 11.8, "mean_absolute_difference_in_changes_between_members_as_percent_of_their_mean_size": 15.3}, "r²SCAN against HSE06": {"on_each_member's_sign": {"agree": 5, "disagree": 0}, "on_each_pair's_order": {"agree": 10, "disagree": 0}, "mean_difference": -0.224, "mean_absolute_difference_as_percent_of_the_mean_size": 12.5, "mean_absolute_difference_in_changes_between_members_as_percent_of_their_mean_size": 38.8}}}, {"quantity": "the classical barrier to capturing an electron, in eV, where the level is in the gap and the curves give one under 2.5", "methods_and_checks": ["DFT, in supercells of 120 to 224 sites, with the screened hybrid HSE06, r²SCAN with 1/ε∞ of exact exchange (DD-r²SCAN), the middle-range hybrid HISS and plain r²SCAN. Each has its own band edges and its own curves, along the line between the two charges' minima. A small v is a vacancy. These missed their lab check: half of 16 in HSE06 were 0.12 to 2.3 eV where the measured activation energy is under 0.09, so a high one doesn't show that the real capture is slow."], "members": [{"member": "(+3/+2)", "note": "Its own record has further notes. HSE06's is over 2.5. In HSE06 the carrier moves to other atoms on the way to the conduction band, and the curves follow it."}, {"member": "(+2/+1)", "note": "HSE06's is over 2.5."}, {"member": "(+1/0)"}, {"member": "(0/-1)", "note": "Its own record has further notes. In C_Al(0), C has left its site. In C_Al(-1), C has left its site.", "HSE06": 0.03, "r²SCAN": 0.01}, {"member": "(-2/-3)", "note": "-2 is never the stable charge. Its own record has further notes.", "HSE06": 0.02, "r²SCAN": 0.01}]}, {"quantity": "the classical barrier to capturing a hole, in eV, where the level is in the gap and the curves give one under 2.5", "methods_and_checks": ["DFT, in supercells of 120 to 224 sites, with the screened hybrid HSE06, r²SCAN with 1/ε∞ of exact exchange (DD-r²SCAN), the middle-range hybrid HISS and plain r²SCAN. Each has its own band edges and its own curves, along the line between the two charges' minima. A small v is a vacancy. These missed their lab check: half of 16 in HSE06 were 0.12 to 2.3 eV where the measured activation energy is under 0.09, so a high one doesn't show that the real capture is slow."], "members": [{"member": "(+3/+2)", "note": "Its own record has further notes.", "DD-r²SCAN": 0.01}, {"member": "(+2/+1)", "note": "HSE06's, DD-r²SCAN's and r²SCAN's rest on an extended curve.", "HSE06": 0.09, "DD-r²SCAN": 0.0, "HISS": 0.03}, {"member": "(+1/0)"}, {"member": "(0/-1)", "note": "Its own record has further notes. In C_Al(0), C has left its site. In C_Al(-1), C has left its site. r²SCAN's rests on an extended curve."}, {"member": "(-2/-3)", "note": "-2 is never the stable charge. Its own record has further notes. HSE06's is over 2.5."}]}]}